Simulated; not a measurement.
{"property": "capture of carriers at a defect's level", "host": "β-Si₃N₄", "formula": "Si3N4", "space_group": "P6_3/m", "defect": "Os on a site of Si", "symbol": "Os_Si", "level": "(-1/-2)", "method": "Every value is calculated by DFT, and not measured, in our plane-wave PAW DFT code. Each is under its method's name: the screened hybrid HSE06; DD-r²SCAN, which is r²SCAN with a share of 1/ε∞ = 0.248 of unscreened exact exchange; the middle-range hybrid HISS; or plain r²SCAN, whose gap is too narrow. The cell has 168 sites, on r²SCAN's lattice, with one mean-value k-point and smooth cutoffs centred on 480 eV (HSE06 and HISS) and 540 eV (DD-r²SCAN and r²SCAN). Each charge's start came from a search of many sites, shapes and spins in r²SCAN and HSE06. HSE06 relaxed those starts. To find two states that a downhill path joins, one charge's structure is then given the other charge and relaxed. Each method relaxed both states at those spins, and followed each along the line through the minima, with closed shells kept unpolarised. Lower electronic states were searched for at both minima's structures, and not at the other points. The points take a looser SCF tolerance than the default, which moved a test's energy by under 0.2 meV. Where the carrier leaves its orbital on the defect, the difference of the two curves is extended as a straight line. Levels have Kumagai and Oba's correction (Phys. Rev. B 89, 195205), and count from that method's own band edges. The ions beyond the cell are added, as a second vibration that a point charge displaces, to the relaxation energies, Huang–Rhys factors, light, barriers and cross-sections. Cross-sections follow Alkauskas, Yan and Van de Walle (Phys. Rev. B 90, 075202), on each method's anharmonic curves. All take HSE06's electron–phonon coupling with the bands within 26 meV of the edge, uncorrected for the cell's charge, and a point charge's Sommerfeld factor at HSE06's harmonic mean mass. That analysis is by our own code. There is no spin–orbit coupling, dispersion term, vibrational entropy or narrowing of the gap by vibrations.", "lab_check": {"result": "This kind missed most of the marks that were set before it was compared with measurements. Only its levels passed. The figures are HSE06's, mostly for Si, Ge and GaN, and no gate oxide or silicon nitride was checked.", "levels": "Passed in HSE06 and DD-r²SCAN, and missed in the other two. 55 of 57 were found, and missed by 0.13 eV on average (10% of the gap), and by up to 0.67. DD-r²SCAN's missed by 0.13, HISS's by 0.18 and r²SCAN's by 0.28. Differences within a host missed by 0.14 eV, which is 90% of their mean size, though those over 0.2 eV had the right sign in 93% of pairs. The only three in oxides (Ga₂O₃ and ZnO) were all about 0.4 eV too shallow (34 to 71% of their depth). HSE06's gaps of GaN and AlN are 8% too narrow, and the other hybrids' 5 to 16% too wide. Oxides' gaps may be further off.", "relaxation_energies": "Missed. 20 were too large by 0.17 eV on average (53% of the measured mean), as an offset and not a factor, and the other hybrids' were larger still. In GaN about 0.07 eV of that comes from how the measured ones are defined. Changes within a host were good to 28%, and those over 0.1 eV had the right sign in 96% of pairs. Ten phonon energies were 37% too low, largely as they leave out the ions beyond the cell.", "light": "Missed. All 16 energies were too low, by 0.45 eV on average (17%; DD-r²SCAN's missed by 12% and HISS's by 11%) and by up to 1.3 in ZnO, though changes over 0.2 eV within a host all had the right sign. Ten widths in GaN were within 11% on average, but their order was unreliable.", "cross_sections": "Missed badly. 30 of 44 got a value. The 16 that release under three times their relaxation energy were off by a median factor of 10, and by up to 10⁵. The other 14 were off by a median factor of about 6,000, and by up to 10¹⁰ or more, nearly all too low, as were all 7 at attractive centres.", "barriers": "Missed. The cross-sections' own had a value for only 11, which missed by 0.02 eV on average, or as much as their size. Of the 16 classical barriers on the curves, 8 were under 0.1 eV, and the rest were 0.12 to 2.3 eV. So a high barrier or a small cross-section here doesn't show that the real capture is slow."}, "known_error": "A random sample, of 69 levels of 25 defects, was repeated in HSE06 in a cell about twice as large, at one k-point. In gaps over 2 eV the levels moved by 0.3% of the gap on average, the relaxation energies by 1.5% of their mean and the barriers by 5% of theirs. In narrower gaps those were 1.3%, 7% and 27%, the last mostly in a few cases. Cross-sections typically moved under twofold, but at worst by over 10⁵ (in Ge). By the later, fuller set of those repeats, about one in nine distances between the minima, and one in seven Huang–Rhys factors, moved by 10% or more. Searching 26 crossings in all coordinates changed their barriers by about 20% of their mean, and lowered 5 by over 0.1 eV. In a small cell, VASP's HSE06 repeated 172 sums of the two relaxation energies to 0.3% of their mean in the wider gaps, and to 0.5% in the narrower. In one more it ended in another electronic state, and was 55% higher. A barrier that rests on an extended curve is rough. Searching 47 defects again, with three times the random moves, found a state that was over 0.1 eV lower at 5 of their 154 stable charges (3%), all in oxides.", "definitions": "Q is the mass-weighted distance along the straight line from the higher charge's minimum (x = 0) to the lower's (x = 1). A charge's relaxation energy is its energy at the other's structure above its own minimum. Its phonon energy is from the cell's curvature along Q about that minimum, and its Huang–Rhys factor counts the phonons in its relaxation. A barrier on the curves is the least classical energy at which the two states meet, with the carrier at its band's edge. Tunnelling or a crossing off the line can make a real activation energy far lower, and a repulsive centre's field adds to it. Marcus's is (released − λ)²/4λ, for the mean relaxation energy λ, where the two are within twofold. A capture is inverted if it releases more than the final charge's relaxation energy. Light's energies are vertical ones, between the level and that band's edge. They're given where they lie in the gap and both charges keep the carrier on the defect, and don't show that it glows. A width is at half height, for a Gaussian. It takes one vibration along the line for all those in the cell, and so is narrower than they would give wherever soft and stiff ones both take part. A cross-section is for direct capture by many phonons alone, into one final structure, and is the coefficient over √(3kT/m), with the density-of-states mass. It leaves out capture through excited or hydrogen-like states, other vibrations, Auger capture and light, so a real one can be far larger. The carrier is taken to be in its band, though many oxides trap holes by themselves. A host's atom between the sites, with an empty site beside it, has sometimes just swung aside by about 1 Å, with its bonds whole. A small v is a vacancy.", "notes_with_values_in_HSE06_unless_they_name_another_method": ["Some of these results are doubtful; see the notes after them."], "band_gap_eV": {"HSE06": 5.77, "DD-r²SCAN": 6.95, "HISS": 6.62, "r²SCAN": 4.99}, "level_above_valence_band_eV": {"HSE06": 2.0, "DD-r²SCAN": 2.52, "HISS": 2.41, "r²SCAN": 1.53}, "distance_between_the_minima_u½Å": {"HSE06": 2.36, "DD-r²SCAN": 2.42, "HISS": 2.36, "r²SCAN": 2.32}, "longest_move_of_an_atom_Å": {"HSE06": 0.16, "DD-r²SCAN": 0.16, "HISS": 0.16, "r²SCAN": 0.15}, "part_of_each_relaxation_energy_from_ions_beyond_the_cell_eV": 0.21, "states": [{"charge": -1, "net_spin_μB": 1, "structure_in_HSE06": "One N lies between the sites, with 1 Os at 1.63 Å, 6 N at 2.67 to 2.78 Å and 5 Si at 2.68 to 3.15 Å. One Os lies 0.75 Å from a 4-fold site of Si, with 4 N at 1.63 to 2.29 Å. A 3-fold site of N is empty, 1.94 Å from the N and 1.19 Å from the Os. Those two atoms are 1.63 Å apart. Only an atom's twelve nearest neighbours are counted, and others may be as near as the last.", "relaxation_energy_eV": {"HSE06": 0.76, "DD-r²SCAN": 0.81, "HISS": 0.84, "r²SCAN": 0.68}, "phonon_energy_meV": {"HSE06": 29, "DD-r²SCAN": 30, "HISS": 31, "r²SCAN": 28}, "Huang_Rhys_factor": {"HSE06": 20.0, "DD-r²SCAN": 22.0, "HISS": 22.0, "r²SCAN": 18.0}}, {"charge": -2, "net_spin_μB": 0, "structure_in_HSE06": "One N lies between the sites, with 1 Os at 1.62 Å, 5 Si at 2.68 to 3.15 Å and 6 N at 2.71 to 2.80 Å. One Os lies 0.82 Å from a 4-fold site of Si, with 4 N at 1.62 to 2.27 Å and 2 Si at 2.39 Å. A 3-fold site of N is empty, 1.89 Å from the N and 1.03 Å from the Os. Those two atoms are 1.62 Å apart. Only an atom's twelve nearest neighbours are counted, and others may be as near as the last.", "relaxation_energy_eV": {"HSE06": 0.81, "DD-r²SCAN": 0.86, "HISS": 0.87, "r²SCAN": 0.77}, "phonon_energy_meV": {"HSE06": 30, "DD-r²SCAN": 31, "HISS": 32, "r²SCAN": 30}, "Huang_Rhys_factor": {"HSE06": 22.0, "DD-r²SCAN": 23.0, "HISS": 22.0, "r²SCAN": 21.0}}], "electron_capture": {"reaction": "Os_Si(-1) + e⁻ → Os_Si(-2)", "centre": "repulsive", "energy_released_eV": {"HSE06": 3.77, "DD-r²SCAN": 4.43, "HISS": 4.22, "r²SCAN": 3.46}, "barrier_rests_on_an_extended_curve_in": "HSE06 and r²SCAN", "barrier_on_the_curves_eV": {"HSE06": "over 2.5", "DD-r²SCAN": "over 2.5", "HISS": "over 2.5", "r²SCAN": "over 2.5"}, "Marcus's_barrier_eV": {"HSE06": "over 2.5", "DD-r²SCAN": "over 2.5", "HISS": "over 2.5", "r²SCAN": "over 2.5"}, "emitted_light_eV": {"HSE06": 2.95, "DD-r²SCAN": 3.58, "HISS": 3.35, "r²SCAN": 2.69}, "its_width_at_0_K_eV": {"HSE06": 0.5, "DD-r²SCAN": 0.51, "HISS": 0.51, "r²SCAN": 0.49}, "absorbed_light_that_frees_the_carrier_eV": {"HSE06": 4.52, "DD-r²SCAN": 5.24, "HISS": 5.06, "r²SCAN": 4.14}, "doubts_on_the_cross_section": "In HSE06 the capture releases over three times its relaxation energy, where one vibration gives far too little, and other routes usually take over.", "direct_multiphonon_cross_section_at_300_K_cm²": {"HSE06": "under 1e-24", "DD-r²SCAN": "under 1e-24", "HISS": "under 1e-24", "r²SCAN": "under 1e-24"}, "in_HSE06": {"coupling_eV_per_u½Å": 0.0003, "coupling_taken_at": "Os_Si(-2)", "Sommerfeld_factor_at_300_K": 0.0019}}, "hole_capture": {"reaction": "Os_Si(-2) + h⁺ → Os_Si(-1)", "centre": "attractive", "energy_released_eV": {"HSE06": 2.0, "DD-r²SCAN": 2.52, "HISS": 2.41, "r²SCAN": 1.53}, "barrier_rests_on_an_extended_curve_in": "HSE06, DD-r²SCAN, HISS and r²SCAN", "Marcus's_barrier_eV": {"HSE06": 0.47, "DD-r²SCAN": 0.85, "HISS": 0.71, "r²SCAN": 0.22}, "emitted_light_eV": {"HSE06": 1.24, "DD-r²SCAN": 1.71, "HISS": 1.57, "r²SCAN": 0.85}, "its_width_at_0_K_eV": {"HSE06": 0.48, "DD-r²SCAN": 0.49, "HISS": 0.5, "r²SCAN": 0.45}, "absorbed_light_that_frees_the_carrier_eV": {"HSE06": 2.82, "DD-r²SCAN": 3.38, "HISS": 3.27, "r²SCAN": 2.3}, "doubts_on_the_cross_section": "An attractive centre often captures much faster through its hydrogen-like states.", "direct_multiphonon_cross_section_at_300_K_cm²": {"HSE06": 3.7e-17, "DD-r²SCAN": 7.9e-20, "HISS": 1e-18, "r²SCAN": 2.8e-15}, "its_range_among_the_hybrids_in_decades": 2.7, "in_HSE06": {"coupling_eV_per_u½Å": 0.032, "coupling_taken_at": "Os_Si(-1)", "Sommerfeld_factor_at_300_K": 41.0, "coefficient_at_300_K_cm³_per_s": 4.2e-10, "cross_section_cm²": {"150 K": 3.1e-17, "450 K": 6.2e-17}, "its_activation_energy_near_300_K_eV": 0.02}}, "agreement_between_methods": {"the_level_lies": {"in the gap's lower half": "HSE06, DD-r²SCAN, HISS and r²SCAN"}, "the_lower_barrier_on_the_curves_is": {"the hole's": "HSE06, DD-r²SCAN, HISS and r²SCAN"}, "the_electron's_capture_is": {"inverted": "HSE06, DD-r²SCAN, HISS and r²SCAN"}, "the_hole's_capture_is": {"inverted": "HSE06, DD-r²SCAN, HISS and r²SCAN"}, "range_of_λ_among_the_hybrids_as_percent_of_its_mean": 8}, "atoms_in_HSE06": {"orbital_that_takes_the_carrier": "By Löwdin's projections at x = 0.5 and one k-point, which can make like atoms differ, it has 49% on Os1 (mostly d), 13% on N2 (mostly p), 13% on N3 (mostly p), 6% on Si2 (mostly p) and 6% on Si1 (mostly p), and 2% on the half of the atoms that is furthest from the defect.", "bonds_and_near_distances_that_change_most_Å_from_-1_to_-2": ["N3–Os1 2.062 → 2.194", "N2–Os1 2.062 → 2.194", "Si1–Os1 2.517 → 2.395", "Si2–Os1 2.516 → 2.394", "Si4–N2 1.713 → 1.672", "Si3–N3 1.713 → 1.672"], "columns": "atom | place at x = 0, in Å from the defect's middle | move to x = 1, in Å | moments at x = 0 and 1, in μB | Bader charges likewise", "nearest_atoms": ["N1 | 0.37 1.06 0.00 | -0.02 -0.04 0.00 | -0.07 0.00 | -0.61 -0.64", "Os1 | 0.41 -0.57 0.00 | -0.15 -0.04 0.00 | 0.61 0.00 | 1.07 0.73", "Si1 | -1.54 -0.10 -1.52 | 0.02 -0.02 -0.01 | 0.03 0.00 | 2.54 2.51", "Si2 | -1.54 -0.10 1.52 | 0.02 -0.02 0.01 | 0.04 0.00 | 2.54 2.51", "N2 | 1.69 -0.74 -1.60 | 0.06 -0.03 0.01 | 0.12 0.00 | -2.07 -2.19", "N3 | 1.69 -0.74 1.60 | 0.06 -0.03 -0.01 | 0.11 0.00 | -2.07 -2.19", "Si3 | 3.04 0.30 1.48 | 0.00 -0.02 -0.01 | 0.02 0.00 | 3.18 3.18", "Si4 | 3.05 0.30 -1.49 | 0.00 -0.02 0.01 | 0.02 0.00 | 3.18 3.18"]}, "curves_in_HSE06": {"columns": "x | Q in u½Å | the cell's energy in eV above its own minimum, of Os_Si(-1) | of Os_Si(-2). Brackets mark a point that the curve leaves out, as one charge's electrons are changing their state there or before it, and a dash one that wasn't obtained.", "points": ["-2.14 | -5.05 | 2.594 | (5.212)", "-1.55 | -3.67 | 1.391 | 3.648", "-1.01 | -2.39 | 0.599 | 2.367", "-0.49 | -1.17 | 0.143 | 1.340", "0.00 | 0.00 | 0.000 | 0.609", "0.25 | 0.59 | 0.036 | 0.344", "0.50 | 1.18 | 0.142 | 0.153", "0.75 | 1.77 | 0.315 | 0.038", "1.00 | 2.36 | 0.552 | 0.000", "1.48 | 3.49 | 1.153 | 0.141", "1.99 | 4.69 | (1.806) | 0.601", "2.50 | 5.91 | – | 1.402", "3.04 | 7.19 | – | 2.602"]}, "host_crystal": {"primitive_cell_Å": ["0.0000 0.0000 -2.9061", "3.8027 -6.5865 0.0000", "-7.6055 0.0000 0.0000"], "supercell_matrix": [[0, 2, 1], [0, 1, -1], [-4, -1, 0]], "nearest_image_Å": 13.2, "means_over_directions_in_r²SCAN": {"optical_permittivity": 4.02, "static_permittivity": 7.75, "mean_longitudinal_optical_phonon_meV": 130}, "masses_of_one_band_and_valley_in_HSE06": {"electron": {"density_of_states": 0.71, "harmonic_mean": 0.47}, "hole": {"density_of_states": 1.0, "harmonic_mean": 0.96}}}, "notes_on_the_results": {"notes_with_values_in_HSE06_unless_they_name_another_method": ["This Os_Si(-1) lies 2.35 eV above the lowest that was found at that charge, and so is metastable. The level between the two charges' lowest states is at 4.35 eV from the valence band's edge.", "Os_Si(-2) is never the lowest charge (a negative U), by at least 0.12 eV: -1 and -3 are equal at 4.22 eV from the valence band's edge.", "In the search for starts Os_Si(-2) had another spin within 0.1 eV, so its spin is undecided."]}, "run_times": ["HSE06 relaxation and search for lower electronic states in our DFT code, 4 runs (168 atoms): 33 to 43 s each on one H200.", "HSE06 in our DFT code: both charges' relaxations, the points of both curves, and the searches for lower electronic states (168 atoms): 168 s on one H200.", "HSE06 relaxation of the perfect supercell, and band edges in the primitive cell, in our DFT code (168 atoms): 27 s on one H200.", "HSE06 electron–phonon couplings with the band edges in our DFT code (168 atoms): 98 s on one H200.", "DD-r²SCAN in our DFT code: both charges' relaxations, the points of both curves, and the searches for lower electronic states (168 atoms): 197 s on one H200.", "DD-r²SCAN relaxation of the perfect supercell, and band edges in the primitive cell, in our DFT code (168 atoms): 16 s on one H200.", "HISS in our DFT code: both charges' relaxations, the points of both curves, and the searches for lower electronic states (168 atoms): 200 s on one H200.", "HISS relaxation of the perfect supercell, and band edges in the primitive cell, in our DFT code (168 atoms): 37 s on one H200.", "r²SCAN in our DFT code: both charges' relaxations, the points of both curves, and the searches for lower electronic states (168 atoms): 628 s on 32 vCPUs (AMD EPYC).", "r²SCAN relaxation of the perfect supercell, and band edges in the primitive cell, in our DFT code (168 atoms): 9 s on 32 vCPUs (AMD EPYC)."]}